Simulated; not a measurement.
{"series": "The resistance of grain boundaries in Au (fcc): the misorientation of the (111) twin, on other planes through [1-10]", "what_changes": "the plane's inclination to (111). A member keeps its usual name, which may be another description of the same boundary.", "about": "These values are gathered from the members' own records, and the series may have further members that aren't given here. A pair of members is compared in the methods that have both. The methods disagree on it if two put it in opposite orders, each by more than any stated margin, and it's otherwise too close to tell if one is within that margin. Signs are counted likewise. A percentage is null where the mean size is within the margin. Agreement between methods doesn't show that they're right.", "quantities": [{"quantity": "the specific resistance at 300 K, in fΩ m²", "methods_and_checks": ["Landauer transmission from plane-wave DFT, in r²SCAN, PBEsol, LAK (the meta-GGA of Lebeda, Aschebrock and Kümmel) and PBEsol+SOC (with spin–orbit coupling), across one flat, ordered boundary that r²SCAN relaxed from potentials' proposals. The resistance leaves out the perfect crystals' ballistic one. This method missed its lab check. As a share of what measured polycrystals show for each boundary crossed, which is itself uncertain by up to twofold, the median resistance of clean coincidence boundaries was about 90% in Al, 20% in Cu and 20% in Ni. Against less certain measurements it was about 50% in Au and 80% in Mo. Aluminium's coherent twin resisted 9 times as much as in its one measurement, in each of two programs. Earlier studies by this method missed too, as real boundaries in bulk metals resisted more than the calculated ones."], "members": [{"member": "Σ3 (111)[1-10] symmetric tilt boundary, at 0.0°", "r²SCAN": 0.0324, "PBEsol": 0.0403, "LAK": 0.0278, "PBEsol+SOC": 0.0536}, {"member": "Σ3 (441)/(225)[1-10] asymmetric tilt boundary, at 25.2°", "r²SCAN": 0.113, "PBEsol": 0.12, "LAK": 0.107, "PBEsol+SOC": 0.133}, {"member": "Σ3 (771)/(113)[1-10] asymmetric tilt boundary, at 29.5°", "r²SCAN": 0.126, "PBEsol": 0.133, "LAK": 0.119, "PBEsol+SOC": 0.147}, {"member": "Σ3 (110)/(114)[1-10] asymmetric tilt boundary, at 35.3°", "r²SCAN": 0.144, "PBEsol": 0.151, "LAK": 0.137, "PBEsol+SOC": 0.165}, {"member": "Σ3 (55-1)/(117)[1-10] asymmetric tilt boundary, at 43.3°", "r²SCAN": 0.17, "PBEsol": 0.177, "LAK": 0.162, "PBEsol+SOC": 0.191}, {"member": "Σ3 (22-1)/(001)[1-10] asymmetric tilt boundary, at 54.7°", "r²SCAN": 0.199, "PBEsol": 0.208, "LAK": 0.188, "PBEsol+SOC": 0.224}, {"member": "Σ3 (77-5)/(-1 -1 11)[1-10] asymmetric tilt boundary, at 62.1°", "r²SCAN": 0.212, "PBEsol": 0.224, "LAK": 0.199, "PBEsol+SOC": 0.243}, {"member": "Σ3 (11-1)/(-1-15)[1-10] asymmetric tilt boundary, at 70.5°", "note": "A lower candidate was set aside, since its grains had distorted to their middles or its relaxation hadn't ended.", "r²SCAN": 0.236, "PBEsol": 0.25, "LAK": 0.221, "PBEsol+SOC": 0.273}, {"member": "Σ3 (55-7)/(-1-13)[1-10] asymmetric tilt boundary, at 80.0°", "note": "A lower candidate was set aside, since its grains had distorted to their middles or its relaxation hadn't ended. The bicrystal in which it was searched was distorted even in its grains' middles, so thicker grains may have another form.", "r²SCAN": 0.243, "PBEsol": 0.259, "LAK": 0.225, "PBEsol+SOC": 0.285}, {"member": "Σ3 (112)[1-10] symmetric tilt boundary, at 90.0°", "r²SCAN": 0.195, "PBEsol": 0.205, "LAK": 0.186, "PBEsol+SOC": 0.226}], "agreement": {"margin": 0.02, "all methods": {"on_each_member's_sign": {"agree": 10, "disagree": 0}, "on_each_pair's_order": {"agree": 39, "disagree": 0, "too_close_to_tell": 6}}, "PBEsol against r²SCAN": {"on_each_member's_sign": {"agree": 10, "disagree": 0}, "on_each_pair's_order": {"agree": 39, "disagree": 0, "too_close_to_tell": 6}, "mean_difference": 0.00969, "mean_absolute_difference_as_percent_of_the_mean_size": 5.8, "mean_absolute_difference_in_changes_between_members_as_percent_of_their_mean_size": 4.9}, "LAK against r²SCAN": {"on_each_member's_sign": {"agree": 10, "disagree": 0}, "on_each_pair's_order": {"agree": 39, "disagree": 0, "too_close_to_tell": 6}, "mean_difference": -0.00986, "mean_absolute_difference_as_percent_of_the_mean_size": 5.9, "mean_absolute_difference_in_changes_between_members_as_percent_of_their_mean_size": 6.7}, "PBEsol+SOC against r²SCAN": {"on_each_member's_sign": {"agree": 10, "disagree": 0}, "on_each_pair's_order": {"agree": 39, "disagree": 0, "too_close_to_tell": 6}, "mean_difference": 0.027, "mean_absolute_difference_as_percent_of_the_mean_size": 16.2, "mean_absolute_difference_in_changes_between_members_as_percent_of_their_mean_size": 11.7}}}]}